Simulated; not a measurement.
{"material": "Ag(001) on MoO₂(100) (tugarinovite structure)", "family": "metal films on metallic oxides", "design": {"metal": "Ag(001)", "substrate": "MoO2(100)"}, "interface": "Ag(001) on MoO₂(100) (tugarinovite structure)", "metal_structure": "fcc", "model": "A clean film on a clean face, at 0 K. It is strained to a common cell with at least six of its atoms to a layer, and never to a smaller one or a multiple of that, even where the two lattices match, so it usually meets the face at many different sites. The work of adhesion is the work to part them, or twice the metal's surface energy if that is less. The contact angle follows from it by the Young–Dupré equation.", "method": "r²SCAN+rVV10 with PAW at 450 eV, in the DFT code. The learned potential PET-MAD searched for the face's reconstruction and the film's placing, and DFT relaxed the lowest that it found, with the ceramic's lower half held and the film's outer layers rigid. There is no dipole correction. Each material's crystal and surface energy, and an insulator's band edges, were calculated once beforehand, and aren't among this design's timed runs.", "check_against_measurements": {"summary": "No measurement of wetting was found for these crystals, so the values are unchecked. On insulating oxides and halides, the same method's changes were 0.73 J/m² off, against 0.84 for predicting none.", "properties": {}}, "known_limit": "There is no Hubbard U, and no spin unless the metal is a magnet, so the oxide's metal ions at the cut face may be poorly described.", "work_of_adhesion_J_per_m2": 1.09, "work_to_part_J_per_m2": 1.09, "work_to_part_before_sides_relax_J_per_m2": 1.2, "work_to_part_by_PET_MAD_J_per_m2": 0.61, "contact_angle_degrees": 99, "metal_surface_energy_J_per_m2": 1.29, "ceramic_surface_energy_mean_of_both_faces_J_per_m2": 1.7, "first_layer_above_highest_ceramic_atom_angstrom": 2.04, "first_layer_to_nearest_ceramic_atom": {"Ag–O": {"least_angstrom": 2.23, "mean_angstrom": 2.51}, "Ag–Mo": {"least_angstrom": 3.08, "mean_angstrom": 3.2}}, "in_the_top_angstrom_of_a_cell_of_the_bare_face": "2 O and 2 Mo", "area_angstrom2": 82.1, "film_principal_strains": [0.0127, -0.024], "angle_as_laid_between_film_shortest_in_plane_bond_and_face_shortest_repeat_degrees": 0.0, "k_mesh": [5, 2, 1], "crystals": ["MoO₂ is indexed in P21/c, with a = 5.522 Å, b = 4.864 Å, c = 5.625 Å, β = 120.2°, as DFT relaxed it. It started from the Materials Project's entry mp-559140, which PET-MAD relaxed first."], "structure_relaxed_by_PET_MAD": {"cell_angstrom": [[0.0, 5.625, 0.0], [-14.591, 0.0, 0.0], [0.0, 0.0, 27.758]], "elements": ["O", "O", "O", "O", "O", "O", "Mo", "Mo", "Mo", "Mo", "Mo", "Mo", "O", "O", "O", "O", "O", "O", "O", "O", "O", "O", "O", "O", "Mo", "Mo", "Mo", "Mo", "Mo", "Mo", "O", "O", "O", "O", "O", "O", "O", "O", "O", "O", "O", "O", "Mo", "Mo", "Mo", "Mo", "Mo", "Mo", "O", "O", "O", "O", "O", "O", "O", "O", "O", "O", "O", "O", "Mo", "Mo", "Mo", "Mo", "Mo", "Mo", "O", "O", "O", "O", "O", "O", "Ag", "Ag", "Ag", "Ag", "Ag", "Ag", "Ag", "Ag", "Ag", "Ag", "Ag", "Ag", "Ag", "Ag", "Ag", "Ag", "Ag", "Ag", "Ag", "Ag", "Ag", "Ag", "Ag", "Ag", "Ag", "Ag", "Ag", "Ag", "Ag", "Ag", "Ag", "Ag", "Ag", "Ag", "Ag", "Ag", "Ag", "Ag", "Ag", "Ag"], "positions_angstrom": [[-8.379, 2.103, 5.5], [-3.515, 2.103, 5.5], [-13.243, 2.103, 5.5], [-8.644, 4.915, 5.5], [-3.781, 4.915, 5.5], [-13.508, 4.915, 5.5], [-7.446, 3.724, 6.249], [-2.582, 3.724, 6.249], [-12.31, 3.724, 6.249], [-9.577, 0.911, 6.249], [-4.713, 0.911, 6.249], [-14.44, 0.911, 6.249], [-5.938, 2.448, 6.699], [-1.074, 2.448, 6.699], [-10.801, 2.448, 6.699], [-6.222, 5.261, 6.699], [-1.358, 5.261, 6.699], [-11.085, 5.261, 6.699], [-8.358, 3.286, 7.858], [-3.494, 3.286, 7.858], [-13.221, 3.286, 7.858], [-8.666, 0.473, 7.859], [-3.802, 0.473, 7.859], [-13.53, 0.473, 7.859], [-7.222, 4.856, 8.401], [-2.358, 4.856, 8.401], [-12.085, 4.856, 8.401], [-4.938, 2.043, 8.402], [-0.074, 2.043, 8.402], [-9.802, 2.043, 8.402], [-5.816, 3.716, 9.159], [-0.953, 3.716, 9.159], [-10.68, 3.716, 9.159], [-6.343, 0.904, 9.159], [-1.479, 0.904, 9.159], [-11.207, 0.904, 9.159], [-8.243, 4.889, 10.213], [-3.382, 4.893, 10.214], [-13.108, 4.893, 10.212], [-8.783, 2.077, 10.21], [-3.918, 2.08, 10.209], [-13.644, 2.081, 10.21], [-7.348, 0.942, 10.992], [-2.486, 0.946, 10.996], [-12.213, 0.952, 10.994], [-9.676, 3.754, 10.991], [-4.811, 3.764, 10.994], [-14.538, 3.76, 10.995], [-5.923, 5.341, 11.556], [-1.051, 5.341, 11.548], [-10.787, 5.338, 11.548], [-6.242, 2.527, 11.549], [-1.386, 2.53, 11.547], [-11.106, 2.53, 11.555], [-8.377, 0.539, 12.671], [-3.522, 0.54, 12.66], [-13.231, 0.544, 12.654], [-8.652, 3.351, 12.677], [-3.796, 3.356, 12.66], [-13.506, 3.351, 12.663], [-7.205, 2.087, 13.182], [-2.35, 2.103, 13.199], [-12.065, 2.093, 13.205], [-4.959, 4.905, 13.201], [-0.082, 4.916, 13.197], [-9.821, 4.9, 13.178], [-5.967, 0.85, 13.942], [-1.082, 0.862, 13.861], [-10.807, 0.856, 13.897], [-6.214, 3.668, 13.905], [-1.349, 3.675, 13.865], [-11.058, 3.664, 13.948], [-15.778, 3.687, 16.122], [-12.915, 3.672, 15.981], [-9.926, 3.685, 16.064], [-7.111, 3.68, 16.047], [-18.669, 3.67, 16.032], [-15.841, 6.499, 16.12], [-12.953, 6.486, 16.029], [-9.911, 6.497, 16.042], [-7.096, 6.492, 16.064], [-18.705, 6.48, 15.984], [-17.282, 5.088, 18.124], [-14.339, 5.084, 18.124], [-11.437, 5.088, 18.09], [-8.515, 5.089, 18.115], [-5.59, 5.082, 18.09], [-17.276, 2.271, 18.125], [-14.334, 2.276, 18.124], [-11.434, 2.273, 18.088], [-8.51, 2.276, 18.115], [-5.588, 2.271, 18.094], [-15.807, 3.681, 20.22], [-12.889, 3.681, 20.22], [-9.971, 3.681, 20.22], [-7.052, 3.681, 20.22], [-18.725, 3.681, 20.22], [-15.807, 6.494, 20.22], [-12.889, 6.494, 20.22], [-9.971, 6.494, 20.22], [-7.052, 6.494, 20.22], [-18.725, 6.494, 20.22], [-17.266, 5.088, 22.258], [-14.348, 5.088, 22.258], [-11.43, 5.088, 22.258], [-8.512, 5.088, 22.258], [-5.593, 5.088, 22.258], [-17.266, 2.275, 22.258], [-14.348, 2.275, 22.258], [-11.43, 2.275, 22.258], [-8.512, 2.275, 22.258], [-5.593, 2.275, 22.258]]}, "structure_relaxed_by_DFT": {"cell_angstrom": [[0.0, 5.625, 0.0], [-14.591, 0.0, 0.0], [0.0, 0.0, 27.758]], "elements": ["O", "O", "O", "O", "O", "O", "Mo", "Mo", "Mo", "Mo", "Mo", "Mo", "O", "O", "O", "O", "O", "O", "O", "O", "O", "O", "O", "O", "Mo", "Mo", "Mo", "Mo", "Mo", "Mo", "O", "O", "O", "O", "O", "O", "O", "O", "O", "O", "O", "O", "Mo", "Mo", "Mo", "Mo", "Mo", "Mo", "O", "O", "O", "O", "O", "O", "O", "O", "O", "O", "O", "O", "Mo", "Mo", "Mo", "Mo", "Mo", "Mo", "O", "O", "O", "O", "O", "O", "Ag", "Ag", "Ag", "Ag", "Ag", "Ag", "Ag", "Ag", "Ag", "Ag", "Ag", "Ag", "Ag", "Ag", "Ag", "Ag", "Ag", "Ag", "Ag", "Ag", "Ag", "Ag", "Ag", "Ag", "Ag", "Ag", "Ag", "Ag", "Ag", "Ag", "Ag", "Ag", "Ag", "Ag", "Ag", "Ag", "Ag", "Ag", "Ag", "Ag"], "positions_angstrom": [[-8.379, 2.103, 5.5], [-3.515, 2.103, 5.5], [-13.243, 2.103, 5.5], [-8.644, 4.915, 5.5], [-3.781, 4.915, 5.5], [-13.508, 4.915, 5.5], [-7.446, 3.724, 6.249], [-2.582, 3.724, 6.249], [-12.31, 3.724, 6.249], [-9.577, 0.911, 6.249], [-4.713, 0.911, 6.249], [-14.44, 0.911, 6.249], [-5.938, 2.448, 6.699], [-1.074, 2.448, 6.699], [-10.801, 2.448, 6.699], [-6.222, 5.261, 6.699], [-1.358, 5.261, 6.699], [-11.085, 5.261, 6.699], [-8.358, 3.286, 7.858], [-3.494, 3.286, 7.858], [-13.221, 3.286, 7.858], [-8.666, 0.473, 7.859], [-3.802, 0.473, 7.859], [-13.53, 0.473, 7.859], [-7.222, 4.856, 8.401], [-2.358, 4.856, 8.401], [-12.085, 4.856, 8.401], [-4.938, 2.043, 8.402], [-0.074, 2.043, 8.402], [-9.802, 2.043, 8.402], [-5.816, 3.716, 9.159], [-0.953, 3.716, 9.159], [-10.68, 3.716, 9.159], [-6.343, 0.904, 9.159], [-1.479, 0.904, 9.159], [-11.207, 0.904, 9.159], [-8.234, 4.881, 10.211], [-3.372, 4.889, 10.211], [-13.099, 4.888, 10.208], [-8.789, 2.068, 10.21], [-3.924, 2.076, 10.207], [-13.65, 2.076, 10.211], [-7.35, 0.937, 10.98], [-2.488, 0.949, 10.982], [-12.219, 0.953, 10.98], [-9.672, 3.75, 10.979], [-4.803, 3.765, 10.98], [-14.535, 3.761, 10.982], [-5.915, 5.336, 11.525], [-1.045, 5.342, 11.517], [-10.783, 5.333, 11.52], [-6.24, 2.52, 11.521], [-1.387, 2.529, 11.517], [-11.108, 2.523, 11.525], [-8.37, 0.524, 12.648], [-3.516, 0.53, 12.635], [-13.23, 0.532, 12.632], [-8.653, 3.337, 12.649], [-3.793, 3.345, 12.633], [-13.507, 3.344, 12.636], [-7.198, 2.077, 13.142], [-2.349, 2.079, 13.159], [-12.068, 2.076, 13.169], [-4.954, 4.888, 13.168], [-0.082, 4.891, 13.159], [-9.824, 4.89, 13.141], [-5.94, 0.875, 13.901], [-1.052, 0.885, 13.817], [-10.785, 0.876, 13.853], [-6.237, 3.688, 13.853], [-1.38, 3.698, 13.816], [-11.082, 3.688, 13.901], [-15.778, 3.687, 16.041], [-12.923, 3.664, 15.842], [-9.924, 3.661, 15.963], [-7.119, 3.666, 15.962], [-18.667, 3.664, 15.904], [-15.838, 6.499, 16.042], [-12.948, 6.476, 15.904], [-9.905, 6.479, 15.962], [-7.1, 6.474, 15.963], [-18.692, 6.478, 15.842], [-17.287, 5.084, 18.003], [-14.327, 5.076, 17.994], [-11.441, 5.072, 17.972], [-8.516, 5.075, 17.994], [-5.581, 5.072, 17.961], [-17.288, 2.264, 17.994], [-14.329, 2.271, 18.003], [-11.444, 2.259, 17.961], [-8.508, 2.262, 17.994], [-5.583, 2.26, 17.972], [-15.808, 3.671, 20.054], [-12.89, 3.671, 20.054], [-9.971, 3.671, 20.054], [-7.053, 3.671, 20.054], [-18.726, 3.671, 20.054], [-15.808, 6.483, 20.054], [-12.89, 6.483, 20.054], [-9.971, 6.483, 20.054], [-7.053, 6.483, 20.054], [-18.726, 6.483, 20.054], [-17.267, 5.077, 22.092], [-14.349, 5.077, 22.092], [-11.43, 5.077, 22.092], [-8.512, 5.077, 22.092], [-5.594, 5.077, 22.092], [-17.267, 2.264, 22.092], [-14.349, 2.264, 22.092], [-11.43, 2.264, 22.092], [-8.512, 2.264, 22.092], [-5.594, 2.264, 22.092]]}, "run_times": ["search of a film's placings with PET-MAD (112 atoms): 69 s on 16 vCPUs (AMD EPYC).", "r²SCAN+rVV10 relaxation of a slab, 5 runs (40 to 112 atoms): 25 to 330 s each on 16 vCPUs (AMD EPYC, Intel Xeon)."]}